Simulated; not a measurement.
{"pair": "Sc–Rb", "atomic_numbers": [21, 37], "series": ["Short-range repulsion between Sc and another atom", "Short-range repulsion between Rb and another atom"], "about": "The energy of two neutral atoms as they're pushed together, over that of the separate atoms in the same method. It sets how an ion scatters and slows in plasma etching, sputtering and implantation. Each value is that of the lowest electronic state found with the nuclei at rest. A real collision can be too fast to stay in that state, and can eject electrons, and in a solid the neighbours change the last few eV.", "method": "All-electron calculations in PySCF, spin-unrestricted, with scalar relativity (spin-free X2C), Gaussian nuclei, density fitting and no spin–orbit coupling. The basis is Dyall's uncontracted all-electron triple-zeta one, to which we added even-tempered diffuse functions, and d and f functions in its gaps. It has no counterpoise correction. Of the functionals, r²SCAN is the main one, and only ωB97M-V has a term for dispersion.", "search": "At each distance r²SCAN searched the spins and the numbers of filled σ, π, δ and φ orbitals, in the like double-zeta basis, with real orbitals and the symmetry C2v. It moved one electron at a time, tried the neighbouring distances' configurations and orbitals, and tried opposite spins on the two atoms. The other methods ranked up to twelve of its configurations within 2 eV of its lowest, in that basis. Its own lowest few and each of theirs were then run in the triple-zeta basis, where each method gives its lowest. They all start from r²SCAN's orbitals, so they can miss a state that it puts higher or lacks, as where Hartree–Fock would part the two spins further, or slide into another of the same symmetry. No solution's stability was tested, so one may be a saddle point, and too high. For each free atom, up to eight within 2 eV were run in every method. A d-block atom was also run from every high-spin filling of its s and d orbitals, and of their hybrids. Under about 100 eV, Hartree–Fock then made a like search of its own for the pair, and gives the lower of its two results. MP2 and CCSD(T) weren't run on that search's states.", "correlated_methods": "CCSD(T) is unrestricted MP2 in the triple-zeta basis, plus the difference between CCSD(T) and MP2 in the double-zeta one, without its highest empty orbitals. For the pair it's the lowest over the configurations that are lowest in r²SCAN, ωB97M-V or MP2. A run with an amplitude over 0.6 has broken down, and isn't counted, for the pair or for an atom. CCSD(T) also needs the same Hartree–Fock determinant in both bases. So under 100 eV it isn't given where a jump in the difference between their MP2 correlation energies suggests otherwise, as at about 0.2% of points. MP2 and CCSD(T) correlate the outer 30 of the 58 electrons, and are given only at distances where a gap still lies between those and the rest. In MP2 tests of four heavy pairs that freeze shallow shells, that raised the repulsion by up to 4% at 20 to 110 eV, and by up to 16% at a few eV.", "formulas": "ZBL, Kr–C and Molière aren't calculations of this pair. They're the general screened Coulomb formulas that simulators of sputtering and implantation use, with the last two on Firsov's screening length, as in SDTrimSP's manual (Mutzke et al., report IPP 2019-02).", "numerical_checks": "A sample of 89 pairs was searched again, about twice as widely. Atoms with open d shells are the hardest to search, and there is one such atom in 39 of those pairs, and two in 14. Of the sample's 1845 distances, the second search was over 0.05 eV lower at 5 (at worst by 0.08 eV, for Mg–La at 2.2 Å, or 4% of its energy of 2.11 eV), and the first at 4 (at worst by 0.12 eV, for Br–Zr at 2 Å, or 7.1% of its energy of -1.67 eV). At 24 test geometries of 12 pairs, a much finer grid, exact integrals on the same density, and dropping fewer nearly dependent functions each moved r²SCAN's repulsion by at most 0.004 eV, and at most 0.7%.", "lab_check": "This sort of pair hasn't been checked against measurements, which we have only for pairs of noble gases. Pairs of noble gases missed our check against 26 curves of 14 pairs, which were fitted to the scattering of fast beams between 1954 and 1974, and mostly come from one review (Leonas, Sov. Phys. Usp. 15, 266 (1973)). At the middles of those curves, from 0.4 to 78 eV, r²SCAN's closest approach is off by a mean 5.4% (the mark was 5%, the signed mean is +3.7% and the worst 13%), CCSD(T)'s by 5.4% and the ZBL formula's by 9.7%. In its changes between pairs, of a mean 0.61 Å, r²SCAN is off by 21% (the mark was a third), with the right sign in 219 of the 222 over 0.1 Å.", "free_atoms_in_r²SCAN": {"Sc": {"spin": 1, "highest_filled_level_eV": -3.69}, "Rb": {"spin": 1, "highest_filled_level_eV": -2.49}}, "energies_eV": [{"distance_Å": 0.25, "r²SCAN": 8356.7, "LDA": 8337.0, "PBE0": 8353.1, "ωB97M-V": 8358.2, "Hartree–Fock": 8368.1, "ZBL": 8378.9, "Kr–C": 8357.3, "Molière": 8317.7}, {"distance_Å": 0.3, "r²SCAN": 5481.1, "LDA": 5464.3, "PBE0": 5478.1, "ωB97M-V": 5482.6, "Hartree–Fock": 5491.2, "ZBL": 5454.5, "Kr–C": 5488.9, "Molière": 5641.7}, {"distance_Å": 0.35, "r²SCAN": 3816.1, "LDA": 3801.0, "PBE0": 3813.7, "ωB97M-V": 3817.8, "Hartree–Fock": 3827.4, "ZBL": 3704.7, "Kr–C": 3752.9, "Molière": 4005.6}, {"distance_Å": 0.4, "r²SCAN": 2657.3, "LDA": 2645.4, "PBE0": 2655.5, "ωB97M-V": 2658.5, "Hartree–Fock": 2666.3, "MP2": 2661.0, "CCSD(T)": 2662.0, "ZBL": 2601.1, "Kr–C": 2645.7, "Molière": 2937.6}, {"distance_Å": 0.45, "r²SCAN": 1874.3, "LDA": 1864.7, "PBE0": 1873.2, "ωB97M-V": 1875.7, "Hartree–Fock": 1881.7, "MP2": 1876.6, "CCSD(T)": 1877.6, "ZBL": 1875.7, "Kr–C": 1911.3, "Molière": 2205.5}, {"distance_Å": 0.5, "r²SCAN": 1365.5, "LDA": 1357.4, "PBE0": 1364.9, "ωB97M-V": 1367.0, "Hartree–Fock": 1372.5, "MP2": 1367.1, "CCSD(T)": 1368.3, "ZBL": 1382.5, "Kr–C": 1409.1, "Molière": 1685.0}, {"distance_Å": 0.6, "r²SCAN": 790.9, "LDA": 784.6, "PBE0": 790.9, "ωB97M-V": 792.7, "Hartree–Fock": 798.3, "MP2": 792.2, "CCSD(T)": 793.5, "ZBL": 790.8, "Kr–C": 804.3, "Molière": 1020.4}, {"distance_Å": 0.7, "r²SCAN": 494.6, "LDA": 489.3, "PBE0": 494.8, "ωB97M-V": 496.5, "Hartree–Fock": 502.6, "MP2": 495.8, "CCSD(T)": 497.5, "ZBL": 476.6, "Kr–C": 483.3, "Molière": 639.1}, {"distance_Å": 0.8, "r²SCAN": 318.4, "LDA": 313.6, "PBE0": 318.6, "ωB97M-V": 320.1, "Hartree–Fock": 326.9, "MP2": 319.3, "CCSD(T)": 321.2, "ZBL": 298.5, "Kr–C": 301.9, "Molière": 409.4}, {"distance_Å": 0.9, "r²SCAN": 207.1, "LDA": 202.8, "PBE0": 207.4, "ωB97M-V": 208.7, "Hartree–Fock": 214.4, "MP2": 207.8, "CCSD(T)": 209.6, "ZBL": 192.7, "Kr–C": 194.2, "Molière": 266.7}, {"distance_Å": 1.0, "r²SCAN": 136.6, "LDA": 133.1, "PBE0": 136.9, "ωB97M-V": 137.9, "Hartree–Fock": 143.5, "MP2": 137.0, "CCSD(T)": 138.6, "ZBL": 127.4, "Kr–C": 127.9, "Molière": 176.0}, {"distance_Å": 1.1, "r²SCAN": 92.71, "LDA": 89.86, "PBE0": 93.17, "ωB97M-V": 94.28, "Hartree–Fock": 98.62, "MP2": 93.88, "CCSD(T)": 94.92, "ZBL": 86.03, "Kr–C": 85.64, "Molière": 117.3}, {"distance_Å": 1.2, "r²SCAN": 64.0, "LDA": 61.31, "PBE0": 64.37, "ωB97M-V": 65.19, "Hartree–Fock": 70.44, "MP2": 64.91, "CCSD(T)": 65.9, "ZBL": 59.15, "Kr–C": 58.16, "Molière": 78.84}, {"distance_Å": 1.3, "r²SCAN": 44.57, "LDA": 42.21, "PBE0": 44.79, "ωB97M-V": 45.53, "Hartree–Fock": 50.11, "MP2": 45.39, "CCSD(T)": 46.23, "ZBL": 41.33, "Kr–C": 39.92, "Molière": 53.36}, {"distance_Å": 1.4, "r²SCAN": 31.19, "LDA": 29.12, "PBE0": 31.42, "ωB97M-V": 32.09, "Hartree–Fock": 36.3, "MP2": 31.99, "CCSD(T)": 32.77, "ZBL": 29.32, "Kr–C": 27.64, "Molière": 36.33}, {"distance_Å": 1.5, "r²SCAN": 21.94, "LDA": 20.04, "PBE0": 22.12, "ωB97M-V": 22.76, "Hartree–Fock": 26.58, "MP2": 22.63, "CCSD(T)": 23.32, "ZBL": 21.09, "Kr–C": 19.27, "Molière": 24.86}, {"distance_Å": 1.6, "r²SCAN": 15.47, "LDA": 13.71, "PBE0": 15.57, "ωB97M-V": 16.14, "Hartree–Fock": 19.52, "MP2": 16.18, "CCSD(T)": 16.67, "ZBL": 15.36, "Kr–C": 13.51, "Molière": 17.09}, {"distance_Å": 1.8, "r²SCAN": 7.631, "LDA": 6.293, "PBE0": 7.74, "ωB97M-V": 8.189, "Hartree–Fock": 10.75, "MP2": 8.391, "CCSD(T)": 8.641, "ZBL": 8.43, "Kr–C": 6.735, "Molière": 8.169}, {"distance_Å": 2.0, "r²SCAN": 3.753, "LDA": 2.759, "PBE0": 3.89, "ωB97M-V": 4.202, "Hartree–Fock": 6.276, "MP2": 4.459, "CCSD(T)": 4.56, "ZBL": 4.811, "Kr–C": 3.405, "Molière": 3.953}, {"distance_Å": 2.2, "r²SCAN": 1.818, "LDA": 1.095, "PBE0": 2.005, "ωB97M-V": 2.234, "Hartree–Fock": 3.979, "MP2": 2.625, "CCSD(T)": 2.556, "ZBL": 2.834, "Kr–C": 1.741, "Molière": 1.932}, {"distance_Å": 2.4, "r²SCAN": 0.824, "LDA": 0.295, "PBE0": 1.049, "ωB97M-V": 1.25, "Hartree–Fock": 2.671, "MP2": 1.715, "CCSD(T)": 1.55, "ZBL": 1.713, "Kr–C": 0.897, "Molière": 0.952}, {"distance_Å": 2.6, "r²SCAN": 0.264, "LDA": -0.134, "PBE0": 0.516, "ωB97M-V": 0.722, "Hartree–Fock": 1.86, "MP2": 1.226, "CCSD(T)": 1.001, "ZBL": 1.056, "Kr–C": 0.466, "Molière": 0.473}, {"distance_Å": 2.8, "r²SCAN": -0.071, "LDA": -0.384, "PBE0": 0.197, "ωB97M-V": 0.419, "Hartree–Fock": 1.326, "MP2": 0.946, "CCSD(T)": 0.677, "ZBL": 0.661, "Kr–C": 0.244, "Molière": 0.236}, {"distance_Å": 3.0, "r²SCAN": -0.263, "LDA": -0.518, "PBE0": 0.015, "ωB97M-V": 0.251, "Hartree–Fock": 0.961, "MP2": 0.79, "CCSD(T)": 0.489, "ZBL": 0.419, "Kr–C": 0.128, "Molière": 0.118}], "closest_approach": {"about": "The turning point of a head-on collision with that energy in the centre-of-mass frame, by interpolating each method's energies.", "values": [{"energy_eV": 1, "distance_Å": {"r²SCAN": 2.355, "LDA": 2.218, "PBE0": 2.414, "ωB97M-V": 2.48, "Hartree–Fock": 2.975, "MP2": 2.751, "CCSD(T)": 2.601, "ZBL": 2.623, "Kr–C": 2.367, "Molière": 2.386}, "formulas'_errors_in_%_of_r²SCAN's_distance": {"ZBL": 11.4, "Kr–C": 0.5, "Molière": 1.3}, "of_the_methods_but_Hartree–Fock": {"spread_in_%_of_r²SCAN's_distance": 22.6, "against_ZBL": "they disagree on the sign"}}, {"energy_eV": 3, "distance_Å": {"r²SCAN": 2.063, "LDA": 1.98, "PBE0": 2.078, "ωB97M-V": 2.105, "Hartree–Fock": 2.339, "MP2": 2.146, "CCSD(T)": 2.142, "ZBL": 2.178, "Kr–C": 2.038, "Molière": 2.077}, "formulas'_errors_in_%_of_r²SCAN's_distance": {"ZBL": 5.6, "Kr–C": -1.2, "Molière": 0.7}, "of_the_methods_but_Hartree–Fock": {"spread_in_%_of_r²SCAN's_distance": 8.0, "against_ZBL": "all stop the atoms closer together"}}, {"energy_eV": 10, "distance_Å": {"r²SCAN": 1.723, "LDA": 1.682, "PBE0": 1.726, "ωB97M-V": 1.741, "Hartree–Fock": 1.826, "MP2": 1.746, "CCSD(T)": 1.755, "ZBL": 1.742, "Kr–C": 1.686, "Molière": 1.745}, "formulas'_errors_in_%_of_r²SCAN's_distance": {"ZBL": 1.1, "Kr–C": -2.2, "Molière": 1.2}, "of_the_methods_but_Hartree–Fock": {"spread_in_%_of_r²SCAN's_distance": 4.3, "against_ZBL": "they disagree on the sign"}}, {"energy_eV": 30, "distance_Å": {"r²SCAN": 1.411, "LDA": 1.392, "PBE0": 1.413, "ωB97M-V": 1.42, "Hartree–Fock": 1.461, "MP2": 1.418, "CCSD(T)": 1.426, "ZBL": 1.393, "Kr–C": 1.378, "Molière": 1.45}, "formulas'_errors_in_%_of_r²SCAN's_distance": {"ZBL": -1.3, "Kr–C": -2.4, "Molière": 2.8}, "of_the_methods_but_Hartree–Fock": {"spread_in_%_of_r²SCAN's_distance": 2.4, "against_ZBL": "they disagree on the sign"}}, {"energy_eV": 100, "distance_Å": {"r²SCAN": 1.08, "LDA": 1.072, "PBE0": 1.081, "ωB97M-V": 1.084, "Hartree–Fock": 1.096, "MP2": 1.083, "CCSD(T)": 1.086, "ZBL": 1.061, "Kr–C": 1.061, "Molière": 1.14}, "formulas'_errors_in_%_of_r²SCAN's_distance": {"ZBL": -1.8, "Kr–C": -1.8, "Molière": 5.5}, "of_the_methods_but_Hartree–Fock": {"spread_in_%_of_r²SCAN's_distance": 1.3, "against_ZBL": "all stop the atoms farther apart"}}, {"energy_eV": 300, "distance_Å": {"r²SCAN": 0.814, "LDA": 0.81, "PBE0": 0.814, "ωB97M-V": 0.815, "Hartree–Fock": 0.82, "MP2": 0.814, "CCSD(T)": 0.816, "ZBL": 0.799, "Kr–C": 0.801, "Molière": 0.872}, "formulas'_errors_in_%_of_r²SCAN's_distance": {"ZBL": -1.8, "Kr–C": -1.5, "Molière": 7.2}, "of_the_methods_but_Hartree–Fock": {"spread_in_%_of_r²SCAN's_distance": 0.7, "against_ZBL": "all stop the atoms farther apart"}}, {"energy_eV": 1000, "distance_Å": {"r²SCAN": 0.555, "LDA": 0.554, "PBE0": 0.555, "ωB97M-V": 0.555, "Hartree–Fock": 0.556, "MP2": 0.555, "CCSD(T)": 0.555, "ZBL": 0.557, "Kr–C": 0.56, "Molière": 0.604}, "formulas'_errors_in_%_of_r²SCAN's_distance": {"ZBL": 0.3, "Kr–C": 0.9, "Molière": 8.9}, "of_the_methods_but_Hartree–Fock": {"spread_in_%_of_r²SCAN's_distance": 0.3, "against_ZBL": "all stop the atoms closer together"}}, {"energy_eV": 3000, "distance_Å": {"r²SCAN": 0.3831, "LDA": 0.3825, "PBE0": 0.383, "ωB97M-V": 0.3832, "Hartree–Fock": 0.3835, "ZBL": 0.3793, "Kr–C": 0.3816, "Molière": 0.3965}, "formulas'_errors_in_%_of_r²SCAN's_distance": {"ZBL": -1.0, "Kr–C": -0.4, "Molière": 3.5}, "of_the_methods_but_Hartree–Fock": {"spread_in_%_of_r²SCAN's_distance": 0.2, "against_ZBL": "all stop the atoms farther apart"}}]}, "momentum_transfer_cross_section": {"about": "The classical scattering integral of 1 − cos θ over the impact area, at that energy in the centre-of-mass frame, by our own quadrature. A calculated curve counts only where it's positive, so the pair's attraction is left out. The nuclear stopping is the energy that the moving atom loses to one at rest, integrated over the impact area, and so is that area times half its loss in a head-on collision. It's for the elements' mean masses, and leaves out electronic stopping.", "values": [{"energy_eV": 100, "area_Å²": {"r²SCAN": 4.36, "LDA": 4.28, "PBE0": 4.36, "ωB97M-V": 4.39, "CCSD(T)": 4.4, "ZBL": 4.18, "Kr–C": 4.17, "Molière": 4.74}, "formulas'_errors_in_%_of_r²SCAN's_area": {"ZBL": -4.0, "Kr–C": -4.3, "Molière": 8.9}, "nuclear_stopping": {"Sc on Rb": {"energy_in_the_laboratory_eV": 153, "eV_Å²": {"r²SCAN": 300.0, "ZBL": 288.0}}, "Rb on Sc": {"energy_in_the_laboratory_eV": 290, "eV_Å²": {"r²SCAN": 571.0, "ZBL": 548.0}}}}, {"energy_eV": 300, "area_Å²": {"r²SCAN": 2.54, "LDA": 2.52, "PBE0": 2.54, "ωB97M-V": 2.55, "CCSD(T)": 2.56, "ZBL": 2.44, "Kr–C": 2.46, "Molière": 2.89}, "formulas'_errors_in_%_of_r²SCAN's_area": {"ZBL": -3.9, "Kr–C": -3.3, "Molière": 13.7}, "nuclear_stopping": {"Sc on Rb": {"energy_in_the_laboratory_eV": 458, "eV_Å²": {"r²SCAN": 526.0, "ZBL": 505.0}}, "Rb on Sc": {"energy_in_the_laboratory_eV": 870, "eV_Å²": {"r²SCAN": 1000.0, "ZBL": 961.0}}}}, {"energy_eV": 1000, "area_Å²": {"r²SCAN": 1.26, "LDA": 1.25, "PBE0": 1.26, "ωB97M-V": 1.26, "CCSD(T)": 1.26, "ZBL": 1.24, "Kr–C": 1.25, "Molière": 1.48}, "formulas'_errors_in_%_of_r²SCAN's_area": {"ZBL": -1.4, "Kr–C": -0.4, "Molière": 17.8}, "nuclear_stopping": {"Sc on Rb": {"energy_in_the_laboratory_eV": 1526, "eV_Å²": {"r²SCAN": 866.0, "ZBL": 854.0}}, "Rb on Sc": {"energy_in_the_laboratory_eV": 2901, "eV_Å²": {"r²SCAN": 1650.0, "ZBL": 1620.0}}}}, {"energy_eV": 3000, "area_Å²": {"r²SCAN": 0.606, "LDA": 0.604, "PBE0": 0.605, "ωB97M-V": 0.606, "ZBL": 0.604, "Kr–C": 0.612, "Molière": 0.69}, "formulas'_errors_in_%_of_r²SCAN's_area": {"ZBL": -0.3, "Kr–C": 1.1, "Molière": 13.9}, "nuclear_stopping": {"Sc on Rb": {"energy_in_the_laboratory_eV": 4578, "eV_Å²": {"r²SCAN": 1250.0, "ZBL": 1250.0}}, "Rb on Sc": {"energy_in_the_laboratory_eV": 8703, "eV_Å²": {"r²SCAN": 2380.0, "ZBL": 2370.0}}}}]}, "electronic_states": {"about": "In r²SCAN. The screening is the energy as a share of the bare nuclei's repulsion. The spin is the excess of electrons with one spin over those with the other, or 2S. Where S² is well over S(S + 1), the determinant mixes several spin states, and its spin needn't be the true ground state's. Other methods' spins are given where their lowest configuration's differs. A dipole is positive if the second atom's end is. The next configuration's energy is over the lowest's, and is given only where one that was run lies within 1 eV. It has to differ in its numbers of σ, π, δ or φ electrons, or of doubly filled orbitals.", "values": [{"distance_Å": 0.25, "screening": 0.187, "electrons": "24 σ, 24 π, 10 δ", "spin": 2, "S²": 2.02, "highest_filled_level_eV": -1.57, "dipole_D": 1.57, "next_configuration_eV": 0.05, "starts_tried": 20}, {"distance_Å": 0.3, "screening": 0.147, "electrons": "25 σ, 25 π, 8 δ", "spin": 2, "S²": 2.01, "highest_filled_level_eV": -3.21, "dipole_D": 1.73, "next_configuration_eV": 0.06, "starts_tried": 19}, {"distance_Å": 0.35, "screening": 0.119, "electrons": "25 σ, 25 π, 8 δ", "spin": 2, "S²": 2.02, "highest_filled_level_eV": -3.42, "dipole_D": 2.01, "next_configuration_eV": 0.34, "starts_tried": 17}, {"distance_Å": 0.4, "screening": 0.095, "electrons": "26 σ, 24 π, 8 δ", "spin": 0, "S²": 0.0, "highest_filled_level_eV": -3.6, "dipole_D": 1.36, "starts_tried": 9}, {"distance_Å": 0.45, "screening": 0.0754, "electrons": "26 σ, 24 π, 8 δ", "spin": 0, "S²": 0.0, "highest_filled_level_eV": -3.53, "dipole_D": 1.62, "starts_tried": 9}, {"distance_Å": 0.5, "screening": 0.061, "electrons": "26 σ, 24 π, 8 δ", "spin": 0, "S²": 0.0, "highest_filled_level_eV": -3.48, "dipole_D": 1.98, "starts_tried": 9}, {"distance_Å": 0.6, "screening": 0.0424, "electrons": "26 σ, 24 π, 8 δ", "spin": 0, "S²": 0.0, "highest_filled_level_eV": -3.4, "dipole_D": 2.68, "next_configuration_eV": 0.66, "starts_tried": 9}, {"distance_Å": 0.7, "screening": 0.0309, "electrons": "25 σ, 25 π, 8 δ", "spin": 2, "S²": 2.0, "highest_filled_level_eV": -3.5, "dipole_D": 1.96, "next_configuration_eV": 0.09, "starts_tried": 14}, {"distance_Å": 0.8, "screening": 0.0228, "electrons": "24 σ, 26 π, 8 δ", "spin": 2, "S²": 2.01, "highest_filled_level_eV": -3.48, "dipole_D": 0.79, "next_configuration_eV": 0.55, "starts_tried": 24}, {"distance_Å": 0.9, "screening": 0.0167, "electrons": "25 σ, 26 π, 7 δ", "spin": 4, "S²": 6.01, "highest_filled_level_eV": -4.46, "dipole_D": 0.99, "spin_in_other_methods": {"LDA": 2, "PBE0": 2, "ωB97M-V": 2, "MP2": 2, "CCSD(T)": 2}, "next_configuration_eV": 0.06, "starts_tried": 22}, {"distance_Å": 1.0, "screening": 0.0122, "electrons": "26 σ, 26 π, 6 δ", "spin": 4, "S²": 6.03, "highest_filled_level_eV": -3.84, "dipole_D": 0.56, "spin_in_other_methods": {"MP2": 0}, "next_configuration_eV": 0.05, "starts_tried": 27}, {"distance_Å": 1.1, "screening": 0.00912, "electrons": "26 σ, 26 π, 6 δ", "spin": 6, "S²": 12.0, "highest_filled_level_eV": -3.83, "dipole_D": 0.32, "spin_in_other_methods": {"LDA": 4, "PBE0": 4, "ωB97M-V": 4, "MP2": 4, "CCSD(T)": 4}, "next_configuration_eV": 0.15, "starts_tried": 27}, {"distance_Å": 1.2, "screening": 0.00686, "electrons": "28 σ, 24 π, 6 δ", "spin": 0, "S²": 1.0, "highest_filled_level_eV": -3.08, "dipole_D": -0.18, "spin_in_other_methods": {"LDA": 2, "PBE0": 2, "ωB97M-V": 2, "Hartree–Fock": 2, "MP2": 2, "CCSD(T)": 2}, "next_configuration_eV": 0.33, "starts_tried": 21}, {"distance_Å": 1.3, "screening": 0.00518, "electrons": "28 σ, 25 π, 5 δ", "spin": 2, "S²": 2.09, "highest_filled_level_eV": -2.89, "dipole_D": 0.09, "next_configuration_eV": 0.0, "starts_tried": 20}, {"distance_Å": 1.4, "screening": 0.0039, "electrons": "28 σ, 25 π, 5 δ", "spin": 2, "S²": 2.01, "highest_filled_level_eV": -2.71, "dipole_D": 0.36, "next_configuration_eV": 0.28, "starts_tried": 19}, {"distance_Å": 1.5, "screening": 0.00294, "electrons": "28 σ, 25 π, 5 δ", "spin": 2, "S²": 2.01, "highest_filled_level_eV": -2.63, "dipole_D": 0.77, "next_configuration_eV": 0.1, "starts_tried": 20}, {"distance_Å": 1.6, "screening": 0.00221, "electrons": "28 σ, 26 π, 4 δ", "spin": 2, "S²": 2.03, "highest_filled_level_eV": -2.72, "dipole_D": 1.3, "next_configuration_eV": 0.01, "starts_tried": 19}, {"distance_Å": 1.8, "screening": 0.00123, "electrons": "28 σ, 26 π, 4 δ", "spin": 2, "S²": 2.04, "highest_filled_level_eV": -2.55, "dipole_D": 2.29, "next_configuration_eV": 0.17, "starts_tried": 17}, {"distance_Å": 2.0, "screening": 0.000671, "electrons": "28 σ, 26 π, 4 δ", "spin": 2, "S²": 2.02, "highest_filled_level_eV": -2.63, "dipole_D": 3.17, "next_configuration_eV": 0.31, "starts_tried": 17}, {"distance_Å": 2.2, "screening": 0.000357, "electrons": "28 σ, 26 π, 4 δ", "spin": 2, "S²": 2.03, "highest_filled_level_eV": -2.81, "dipole_D": 4.25, "next_configuration_eV": 0.41, "starts_tried": 15}, {"distance_Å": 2.4, "screening": 0.000177, "electrons": "28 σ, 26 π, 4 δ", "spin": 2, "S²": 2.06, "highest_filled_level_eV": -2.85, "dipole_D": 5.07, "next_configuration_eV": 0.42, "starts_tried": 15}, {"distance_Å": 2.6, "screening": 6.14e-05, "electrons": "28 σ, 26 π, 4 δ", "spin": 2, "S²": 2.11, "highest_filled_level_eV": -2.75, "dipole_D": 5.59, "next_configuration_eV": 0.38, "starts_tried": 19}, {"distance_Å": 2.8, "screening": -1.77e-05, "electrons": "28 σ, 26 π, 4 δ", "spin": 2, "S²": 2.14, "highest_filled_level_eV": -2.59, "dipole_D": 5.98, "next_configuration_eV": 0.32, "starts_tried": 17}, {"distance_Å": 3.0, "screening": -7.04e-05, "electrons": "28 σ, 26 π, 4 δ", "spin": 2, "S²": 2.17, "highest_filled_level_eV": -2.41, "dipole_D": 6.34, "next_configuration_eV": 0.24, "starts_tried": 18}]}, "convergence_with_the_basis": [{"distance_Å": 0.4, "r²SCAN_eV": {"double_zeta": 2678.7, "triple_zeta": 2657.3, "quadruple_zeta": 2656.1}, "triple_over_quadruple_in_%": 0.0}, {"distance_Å": 0.8, "r²SCAN_eV": {"double_zeta": 322.7, "triple_zeta": 318.4, "quadruple_zeta": 317.5}, "triple_over_quadruple_in_%": 0.3}, {"distance_Å": 1.4, "r²SCAN_eV": {"double_zeta": 31.84, "triple_zeta": 31.19, "quadruple_zeta": 31.07}, "triple_over_quadruple_in_%": 0.4}, {"distance_Å": 2.0, "r²SCAN_eV": {"double_zeta": 3.81, "triple_zeta": 3.753, "quadruple_zeta": 3.736}, "triple_over_quadruple_in_%": 0.5}], "against_VASP": {"about": "How close VASP's PAW files can come. These are other runs than those above: r²SCAN without spin and with Fermi smearing of 0.3 eV, for the pair and its atoms, so that both codes treat spin and occupations alike. The values are free energies. VASP had its PBE-made files, a cubic box of 11 Å and the stated cutoff. Its error is against PySCF with all electrons, and includes those of its frozen cores, its overlapping spheres, its cutoff and its box, and that of PySCF's basis. The box's reached 3.5% in tests with Cs, at 3 eV. VASP's error is given as a percentage only where the all-electron repulsion is over 3 eV. A null is a run that didn't converge or finish, as VASP's may not where its spheres overlap far.", "values": [{"distance_Å": 0.9, "all_electrons_eV": 207.1, "VASP_eV": {"Sc and Rb_pv at 400 eV": 68.92, "Sc_sv and Rb_sv at 400 eV": 208.1, "Sc_sv_GW and Rb_sv_GW at 900 eV": 200.2}, "error_in_%": {"Sc and Rb_pv at 400 eV": -66.7, "Sc_sv and Rb_sv at 400 eV": 0.5, "Sc_sv_GW and Rb_sv_GW at 900 eV": -3.3}}, {"distance_Å": 1.0, "all_electrons_eV": 136.8, "VASP_eV": {"Sc and Rb_pv at 400 eV": 48.7, "Sc_sv and Rb_sv at 400 eV": 145.8, "Sc_sv_GW and Rb_sv_GW at 900 eV": 142.6}, "error_in_%": {"Sc and Rb_pv at 400 eV": -64.4, "Sc_sv and Rb_sv at 400 eV": 6.6, "Sc_sv_GW and Rb_sv_GW at 900 eV": 4.3}}, {"distance_Å": 1.1, "all_electrons_eV": 93.56, "VASP_eV": {"Sc and Rb_pv at 400 eV": 34.74, "Sc_sv and Rb_sv at 400 eV": 105.1, "Sc_sv_GW and Rb_sv_GW at 900 eV": 99.4}, "error_in_%": {"Sc and Rb_pv at 400 eV": -62.9, "Sc_sv and Rb_sv at 400 eV": 12.3, "Sc_sv_GW and Rb_sv_GW at 900 eV": 6.2}}, {"distance_Å": 1.2, "all_electrons_eV": 64.18, "VASP_eV": {"Sc and Rb_pv at 400 eV": 25.2, "Sc_sv and Rb_sv at 400 eV": 75.01, "Sc_sv_GW and Rb_sv_GW at 900 eV": 68.36}, "error_in_%": {"Sc and Rb_pv at 400 eV": -60.7, "Sc_sv and Rb_sv at 400 eV": 16.9, "Sc_sv_GW and Rb_sv_GW at 900 eV": 6.5}}, {"distance_Å": 1.3, "all_electrons_eV": 44.49, "VASP_eV": {"Sc and Rb_pv at 400 eV": 18.68, "Sc_sv and Rb_sv at 400 eV": 52.76, "Sc_sv_GW and Rb_sv_GW at 900 eV": 46.78}, "error_in_%": {"Sc and Rb_pv at 400 eV": -58.0, "Sc_sv and Rb_sv at 400 eV": 18.6, "Sc_sv_GW and Rb_sv_GW at 900 eV": 5.1}}, {"distance_Å": 1.4, "all_electrons_eV": 31.13, "VASP_eV": {"Sc and Rb_pv at 400 eV": 14.19, "Sc_sv and Rb_sv at 400 eV": 36.52, "Sc_sv_GW and Rb_sv_GW at 900 eV": 31.97}, "error_in_%": {"Sc and Rb_pv at 400 eV": -54.4, "Sc_sv and Rb_sv at 400 eV": 17.3, "Sc_sv_GW and Rb_sv_GW at 900 eV": 2.7}}, {"distance_Å": 1.5, "all_electrons_eV": 21.89, "VASP_eV": {"Sc and Rb_pv at 400 eV": 11.04, "Sc_sv and Rb_sv at 400 eV": 25.03, "Sc_sv_GW and Rb_sv_GW at 900 eV": 22.03}, "error_in_%": {"Sc and Rb_pv at 400 eV": -49.6, "Sc_sv and Rb_sv at 400 eV": 14.3, "Sc_sv_GW and Rb_sv_GW at 900 eV": 0.6}}, {"distance_Å": 1.6, "all_electrons_eV": 15.44, "VASP_eV": {"Sc and Rb_pv at 400 eV": 8.724, "Sc_sv and Rb_sv at 400 eV": 17.16, "Sc_sv_GW and Rb_sv_GW at 900 eV": 15.41}, "error_in_%": {"Sc and Rb_pv at 400 eV": -43.5, "Sc_sv and Rb_sv at 400 eV": 11.1, "Sc_sv_GW and Rb_sv_GW at 900 eV": -0.2}}, {"distance_Å": 1.8, "all_electrons_eV": 7.778, "VASP_eV": {"Sc and Rb_pv at 400 eV": 5.494, "Sc_sv and Rb_sv at 400 eV": 8.34, "Sc_sv_GW and Rb_sv_GW at 900 eV": 7.806}, "error_in_%": {"Sc and Rb_pv at 400 eV": -29.4, "Sc_sv and Rb_sv at 400 eV": 7.2, "Sc_sv_GW and Rb_sv_GW at 900 eV": 0.4}}, {"distance_Å": 2.0, "all_electrons_eV": 4.027, "VASP_eV": {"Sc and Rb_pv at 400 eV": 3.378, "Sc_sv and Rb_sv at 400 eV": 4.292, "Sc_sv_GW and Rb_sv_GW at 900 eV": 4.087}, "error_in_%": {"Sc and Rb_pv at 400 eV": -16.1, "Sc_sv and Rb_sv at 400 eV": 6.6, "Sc_sv_GW and Rb_sv_GW at 900 eV": 1.5}}, {"distance_Å": 2.2, "all_electrons_eV": 2.179, "VASP_eV": {"Sc and Rb_pv at 400 eV": 2.046, "Sc_sv and Rb_sv at 400 eV": 2.332, "Sc_sv_GW and Rb_sv_GW at 900 eV": 2.239}}]}, "run_times": ["a free atom's levels in PySCF, in r²SCAN and then Hartree–Fock, to choose its frozen core, 2 runs (1 atoms): 5 to 15 s each on 16 vCPUs (AMD EPYC).", "all-electron runs of a free atom in PySCF: a search of its configurations in r²SCAN, and then LDA, PBE0, ωB97M-V, Hartree–Fock, MP2 and CCSD(T), 2 runs (1 atoms): 39 to 42 s each on 16 vCPUs (AMD EPYC).", "all-electron runs of the pair at each distance in PySCF: a search of its configurations in r²SCAN, and then LDA, PBE0, ωB97M-V, Hartree–Fock, MP2 and CCSD(T) (2 atoms): 8,708 s on 32 vCPUs (AMD EPYC).", "a search of the pair's configurations, in all-electron Hartree–Fock in PySCF (2 atoms): 4,285 s on 16 vCPUs (Intel Xeon).", "all-electron runs of a free atom in PySCF, from each high-spin filling of its s and d orbitals: r²SCAN, LDA, PBE0, ωB97M-V, Hartree–Fock, MP2 and CCSD(T) (1 atoms): 57 s on 16 vCPUs (AMD EPYC).", "all-electron r²SCAN single points without spin in PySCF, of the pair and its atoms (2 atoms): 112 s on 16 vCPUs (AMD EPYC)."]}